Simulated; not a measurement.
{"formula": "Sr3Ta4O12F2", "space_group": "R-3m", "property": "band gap under pressure", "method": {"name": "r²SCAN, from cells of slightly less and more volume with the shape and atoms relaxed, at 0 K", "program": "dft", "known_error": "In our tests of r²SCAN on nine mostly stiff crystals without moments, the gap's dE/d ln V was on average 1.0 eV from the measured one and its dE/dP 7 meV per GPa, though a soft crystal's error per GPa can be many times that."}, "notes": ["The slopes leave out spin–orbit coupling, which can change them.", "The remaining notes are on the crystal's structure and ground state.", "In a wide-gap oxide of Ti, V, Nb, Ta, Mo or W, the gap in r²SCAN is typically 0 to 15% below the measured edge of absorption, by our tests."], "structure": {"cell": {"a": 7.529, "c": 18.01}, "sites": [["Sr", "9d", 0.5, 0, 0.5], ["Ta", "3b", 0, 0, 0.5], ["Ta", "9e", 0.5, 0, 0], ["O", "18h", 0.121, 0.879, 0.6892], ["O", "18h", 0.1277, 0.8723, 0.4404], ["F", "6c", 0, 0, 0.1238]], "relaxed_in": "r²SCAN", "starting_structure": "a calculated one from the Materials Project"}, "values": {"gap_slope_with_pressure_meV_per_GPa": 23.8, "gap_slope_with_log_volume_eV": -3.47, "least_direct_gap_slope_with_log_volume_eV": -3.48, "hydrostatic_bulk_modulus_GPa": 145}, "ground_state": {"method": "r²SCAN", "program": "dft", "energy_above_hull_meV_per_atom": 23, "band_gap_eV": 3.89, "band_gap_with_spin_orbit_eV": 3.8, "magnetic_order": "none"}, "notes_on_the_results": {"notes": ["With 2% less and more volume (steps of 0.02 in ln V), and the shape and atoms relaxed, the pressure changes by +3.01 and −2.80 GPa, which is a bulk modulus of 145 GPa. Each 1% of volume changes a by 0.34% and c by 0.32%.", "The r²SCAN gap changes by +68 meV when squeezed and by −70 meV when stretched, so dE/d ln V is −3.47 eV and dE/dP is 23.8 meV per GPa.", "The least direct gap changes by +68 meV when squeezed and by −72 meV when stretched, so its dE/d ln V is −3.48 eV and its dE/dP is 24.0 meV per GPa."]}, "run_times": {"this_property": ["r²SCAN relaxation in a fixed cell, 5 runs (21 atoms, 5×5×5 k-mesh): from 10 s (2 steps) to 13 s (3 steps) on 16 vCPUs (AMD EPYC), summing to 57 s.", "r²SCAN single point with band energies, 3 runs (21 atoms, 3×3×3 k-mesh, bands at 15 k-points): 11 to 16 s each on 4 vCPUs (AMD EPYC), summing to 42 s.", "Together these used 18 vCPU-minutes."]}}